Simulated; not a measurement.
{"step": "Ga–H + HF → Ga–F + H₂", "site": "a dangling bond on Ga, backed by three N", "place": "0.6 Å into the GaN from interface 1, the Ga face, (0001), of GaN under Si₃N₄", "stack": "Si₃N₄ on the polar faces of GaN", "series": ["a molecule that takes the H off one passivated site (at H160, a dangling bond on Ga, backed by three N) in a stack of Si₃N₄ on the polar faces of GaN, by the molecule", "the step X–H + HF → X–F + H₂ (X is the site's own atom), at the dangling bonds in a stack of Si₃N₄ on the polar faces of GaN", "X–H + HF → X–F + H₂ (X is the site's own atom), at the dangling bond that H160 leaves in a stack of Si₃N₄ on the polar faces of Al₀.₂₅Ga₀.₇₅N, and in stacks of the same bonding, by the channel's share of Al"], "model": "The clean cell has 292 atoms and is 11.5 × 11.5 Å in the plane. It repeats 12 Å of GaN and 11 Å of amorphous Si₃N₄, with no vacuum. In the plane the GaN has r²SCAN's lattice constant (a = 3.184 Å). The film is one small network of about 3.0 g/cm³, which stands in for the glass. 10% of its atoms are H, which its band edges and permittivity leave out. Interface 1 has 13 Ga–N bonds to the film. Interface 2 has seven N–Si bonds to the film, with three threefold N atoms left unbonded to it. Both faces' bonding was chosen by counting electrons, to fill every bond and to offset the crystal's polarisation. In r²SCAN the highest filled level, which lies mostly on N in the film, is 0.4 eV over the channel's valence edge. The cell has one twofold N atom, five fourfold N atoms and one fivefold Si atom. The cell is one of 48 networks that were annealed by switching bonds under a model of springs, with 21 H atoms on chosen sorts of site. The learned potential PET-MAD relaxed the lowest, and r²SCAN chose among eight for a low energy, a clean gap, a small field in the channel and a usual density. The cell was aged until 47 anneals and pushes with PET-MAD proposed nothing that r²SCAN put 0.01 eV lower. r²SCAN then relaxed its atoms and its period. A real interface has many local structures, and this is only one.", "method": "Plane-wave PAW DFT in our DFT code, with waves that fade out about a cutoff of 510 eV and end at 561, the one k-point (¼, ¼, ¼) and 0.01 eV of Gaussian smearing. A model of springs sketched routes for this step, with its possible partners and the sides from which they meet. PET-MAD and another learned potential followed those, and proposed 2 routes. The meta-GGA r²SCAN took a single point at each one's top, and relaxed the ends of each, with all atoms free in a fixed lattice. It ran a climbing-image nudged elastic band of five inner images on 1 of them. The screened hybrid HSE06 then relaxed that route's ends and band again. The values in the double range-separated hybrid HISS are single points on HSE06's structures. The values in r²SCAN+rVV10 and the GGA RPBE are single points on r²SCAN's structures. The periodic images of each stage's fitted dipole are removed by this study's own model of layered dielectrics. Every functional's start, top and end were solved with a search for lower electronic states. This is one step at one site of one model, and another mechanism can be lower. The energies have no vibrations, tunnelling or temperature.", "known_errors": "Against 10 measured activation energies of H₂'s reaction with dangling bonds and of the H's loss, with zero-point terms, HSE06 was 0.35 eV off on average (16% of their size). That missed our marks, but beat predicting no change between like cases. The others' mean misses were: HISS 0.36 eV (17%), r²SCAN 0.39 eV (18%). At the Si and Ge of a channel, its barriers counted from H₂ in the gas were on average 0.33 eV too low (21%), and its energies to free an H atom 0.48 eV too high (18%). Some of the measured barriers count from H₂ dissolved in the oxide, which could move that first error by 0.1 eV (6%) either way. Those are all in Si, SiGe, SiC or SiO₂, and no other material's, passivant's or step's energy was checked. In 162 cases drawn at random, a wider search from another seed found a top over 0.1 eV lower in r²SCAN for 11, by up to 1.05 eV (65% of its barrier). In 124 cases, VASP's r²SCAN barrier on the same structures differed by 0.01 eV on average (0.9%). A site alone was relaxed once from the clean stack's structure, with no search for lower forms. ", "notes": ["In HSE06 the start lies under 0.03 eV below the top, and so is hardly a minimum.", "In r²SCAN the program warned that the band's barrier is doubtful.", "In r²SCAN no point of the path is higher than its start, which stands for the top."], "conventions": "The reaction energy is the end's less the start's. Each is this route's own local minimum, with the reactants or the products side by side, and their lowest form can lie well under it. Atoms keep their numbers in the clean stack, but for added ones and the site's own H, which follow those, and z runs across the layers. Each near atom is given in one periodic image, so a bond may cross the cell's edge. An IAO charge is an atom's charge in our DFT code's intrinsic atomic orbitals.", "bonds_in_HSE06": {"broken": ["Ga137–H293", "F294–H295"], "formed": ["Ga137–F294", "H293–H295"]}, "barrier_eV": {"HSE06": 0.0, "HISS": 0.03, "r²SCAN": 0.0, "r²SCAN+rVV10": 0.0, "RPBE": 0.0}, "reverse_barrier_eV": {"HSE06": 0.87, "HISS": 0.97, "r²SCAN": 0.89, "r²SCAN+rVV10": 0.88, "RPBE": 0.84}, "reaction_energy_eV": {"HSE06": -0.87, "HISS": -0.93, "r²SCAN": -0.89, "r²SCAN+rVV10": -0.88, "RPBE": -0.84}, "eV over the neutral passivated site alone and HF in the gas": {"start": {"HSE06": 1.82, "HISS": 1.79, "r²SCAN": 1.57, "r²SCAN+rVV10": 1.38, "RPBE": 2.32}, "top": {"HSE06": 1.82, "HISS": 1.82, "r²SCAN": 1.57, "r²SCAN+rVV10": 1.38, "RPBE": 2.32}, "end": {"HSE06": 0.95, "HISS": 0.85, "r²SCAN": 0.68, "r²SCAN+rVV10": 0.5, "RPBE": 1.48}}, "agreement_of_the_functionals": {"spread_of_the_barrier": "0.03 eV, where HSE06's barrier is 0.00 eV", "all_give_the_reaction_energy_one_sign": true}, "paths": {"HSE06": {"distance_along_it_angstrom": [0.0, 0.28, 0.67, 1.07, 1.47, 2.25, 2.3], "uncorrected_energy_eV": [0.0, 0.0, -0.1, -0.39, -0.63, -0.86, -0.87], "lengths_angstrom": {"Ga137–H293": [1.7, 1.78, 2.1, 2.44, 2.61, 2.88, 2.87], "Ga137–F294": [2.54, 2.43, 2.29, 2.1, 1.93, 1.83, 1.83], "H293–H295": [1.14, 1.14, 1.1, 1.03, 0.87, 0.77, 0.77], "F294–H295": [0.99, 1.0, 1.02, 1.06, 1.23, 1.58, 1.57]}}, "r²SCAN": {"distance_along_it_angstrom": [0.0, 0.33, 0.66, 1.0, 1.32, 1.7], "uncorrected_energy_eV": [0.0, -0.01, -0.16, -0.51, -0.75, -0.87, -0.89], "lengths_angstrom": {"Ga137–H293": [1.71, 1.85, 2.1, 2.33, 2.5, 2.69, 2.83], "Ga137–F294": [2.49, 2.36, 2.19, 2.0, 1.9, 1.86, 1.84], "H293–H295": [1.09, 1.05, 0.93, 0.82, 0.78, 0.77, 0.77], "F294–H295": [1.03, 1.06, 1.18, 1.36, 1.54, 1.61, 1.6]}}}, "hydrogen's_vibrations_in_r²SCAN": {"moving_atoms_with_all_others_held": ["H293", "H295"], "harmonic_modes_per_cm": {"start": [388, 979, 1113, 1341, 1607, 2104], "top": [388, 979, 1113, 1341, 1607, 2104], "end": [460, 538, 781, 1041, 1083, 3943]}, "zero_point_energy_to_add_eV": {"barrier": {"H": 0.0, "D": 0.0}, "reverse_barrier": {"H": -0.02, "D": -0.014}, "reaction_energy": {"H": 0.02, "D": 0.014}}}, "rates": {"about": "Estimates as (kT/h) exp(−barrier/kT), with any zero-point term above, and with no entropy or tunnelling. They are for atoms that already lie as at that end, so the supply of a reactant isn't in them. A barrier under 0.15 eV has none, nor has a path with no top between its ends, or an end that is held or that lies over a dip. The isotope ratio is from the harmonic partition functions of the modes above. An error of 0.1 eV is a factor of 18 at 125 °C, and of 6 at 400 °C.", "reverse at 125 °C": {"log10_per_second": {"HSE06": 2.2, "HISS": 0.9}, "spread_in_decades": 1.3}, "reverse at 400 °C": {"log10_per_second": {"HSE06": 6.8, "HISS": 6.0}, "spread_in_decades": 0.8}}, "electrons_in_HSE06": {"gap of GaN, eV": 3.21, "start": {"iao_charges": {"H293": -0.19, "F294": -0.48, "H295": 0.36, "Ga137": 0.78}}, "top": {"iao_charges": {"H293": -0.21, "F294": -0.47, "H295": 0.36, "Ga137": 0.81}}, "end": {"iao_charges": {"H293": 0.05, "F294": -0.54, "H295": 0.09, "Ga137": 0.96}}}, "ends_in_HSE06": {"start": [{"atom": "H293", "bonds_angstrom": {"Ga137": 1.7}}, {"atom": "F294", "bonds_angstrom": {"H295": 0.993}}, {"atom": "H295", "bonds_angstrom": {"F294": 0.993}}, {"atom": "Ga137", "bonds_angstrom": {"H293": 1.7, "N121": 1.926, "N124": 1.932, "N132": 1.949}, "bond_angles_degrees": [87.3, 107.8, 112.2, 115.6, 115.8, 117.4]}], "end": [{"atom": "H293", "bonds_angstrom": {"H295": 0.774}}, {"atom": "F294", "bonds_angstrom": {"Ga137": 1.833}}, {"atom": "H295", "bonds_angstrom": {"H293": 0.774}}, {"atom": "Ga137", "bonds_angstrom": {"F294": 1.833, "N121": 1.906, "N132": 1.922, "N124": 1.94}, "bond_angles_degrees": [91.1, 91.4, 114.3, 114.9, 116.6, 125.2]}]}, "near_atoms_in_HSE06_angstrom": {"start": {"H295": [-0.08, 0.01, 0.0], "F294": [-0.25, -0.97, 0.07], "H293": [-0.04, 1.1, -0.35], "Ga137": [-0.34, 0.58, -1.94], "Si201": [1.92, 0.97], "N272": [2.37, -0.31, -0.05], "N241": [0.9, 0.08, 2.32], "H154": [0.8, -2.4, 0.56], "N132": [0.91, -0.8, -2.51], "Si203": [-0.78, 0.72, 2.67], "N291": [-2.26, 0.28, 1.89], "N121": [-2.12, -0.03, -2.35], "N240": [-2.13, -2.37, 0.4], "Ga144": [0.53, -2.61, -1.83], "N281": [-0.45, 2.29, 2.24], "N157": [1.81, 2.71, 0.29], "Si229": [-2.55, -1.4, 1.67], "N153": [0.62, -3.32, 0.15], "N124": [0.09, 2.38, -2.51], "Ga142": [-2.49, -1.84, -1.57], "Ga140": [1.85, 2.79, -1.85], "N261": [-0.84, 3.8, 0.18], "Si218": [-1.07, -3.69, 0.88], "Si193": [-1.63, 3.47, 1.65], "Si214": [0.75, 4.19, 0.75], "Ga106": [-2.13, 0.0, -4.35], "N92": [-0.38, 0.53, -5.03]}, "top, those over 0.1 Å from the start": {"F294": [-0.31, -0.95, -0.04], "H293": [0.15, 1.09, -0.3]}, "end, those over 0.1 Å from the start": {"H295": [0.18, 0.87, 0.22], "F294": [-0.53, -0.39, -0.42], "H293": [0.18, 1.6, 0.47], "Ga137": [-0.39, 0.39, -2.07], "H154": [0.8, -2.27, 0.52], "N132": [0.96, -0.87, -2.6], "N121": [-2.2, -0.06, -2.49], "N240": [-2.01, -2.25, 0.39], "N157": [1.87, 2.79, 0.3], "N153": [0.64, -3.21, 0.14], "N124": [0.07, 2.25, -2.4]}}, "run_times": ["r²SCAN relaxation in our DFT code (292 atoms): 60 s on 16 vCPUs (AMD EPYC).", "r²SCAN single point with a search for lower states in our DFT code, 4 runs (292 to 294 atoms): 124 to 356 s each on 16 vCPUs (AMD EPYC, Intel Xeon).", "sketches of the reaction's routes from a model of springs: 4 s on 2 vCPUs (AMD EPYC).", "searches for saddles and their ends with a learned potential, and not DFT (294 atoms): 51 s on one shared H100.", "r²SCAN single point in our DFT code, 2 runs (294 atoms): 84 to 111 s each on 16 vCPUs (Intel Xeon 6975P-C, Intel Xeon Platinum 8488C).", "r²SCAN relaxation of a reaction's end in our DFT code, 5 runs (292 to 294 atoms): 113 to 469 s each on 16 vCPUs (AMD EPYC, AMD EPYC 9755, Intel Xeon).", "search of the reaction's routes with the learned potential PET-MAD (294 atoms): 1,303 s on 16 vCPUs (AMD EPYC).", "r²SCAN elastic band in our DFT code (294 atoms): 765 s on 16 vCPUs (Intel Xeon).", "HSE06 relaxation in our DFT code (292 atoms): 520 s on 16 vCPUs (AMD EPYC).", "HSE06 single point with a search for lower states in our DFT code (292 atoms): 599 s on 32 vCPUs (AMD EPYC).", "HSE06 relaxation of a reaction's end in our DFT code, 2 runs (294 atoms): 380 to 805 s each on 16 vCPUs (AMD EPYC, Intel Xeon).", "HSE06 elastic band in our DFT code (294 atoms): 3,012 s on 32 vCPUs (AMD EPYC).", "HSE06 single point with a search for lower states in our DFT code, 4 runs (292 to 294 atoms): 39 to 50 s each on one H100.", "HSE06 relaxation of a reaction's end in our DFT code (292 atoms): 23 s on one H100.", "HISS single point with a search for lower states in our DFT code, 4 runs (292 to 294 atoms): 55 to 92 s each on one H100.", "HISS single point with a search for lower states in our DFT code (292 atoms): 620 s on 32 vCPUs (AMD EPYC).", "RPBE single point with a search for lower states in our DFT code, 4 runs (292 to 294 atoms): 113 to 387 s each on 16 vCPUs (AMD EPYC, Intel Xeon).", "r²SCAN+rVV10 single point with a search for lower states in our DFT code, 4 runs (292 to 294 atoms): 159 to 330 s each on 16 vCPUs (AMD EPYC, Intel Xeon).", "r²SCAN displacements of hydrogen in our DFT code, 2 runs (294 atoms): 319 to 470 s each on 16 vCPUs (AMD EPYC)."]}